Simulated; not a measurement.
{"formula": "GaTeSe2", "space_group": "Pm", "property": "refractive index and optical absorption", "method": {"name": "r²SCAN+rVV10 by independent particles, moved to HSE06's gap, without excitons, local fields, phonons or spin–orbit coupling", "program": "dft", "known_error": "In our tests on 54 crystals with direct gaps over 1.2 eV, it missed the refractive index measured below the gap by 3% on average, while Abbe numbers were about a quarter too high, and absorption near the edge was often only half the measured."}, "notes": ["If p, d or f levels of Te form a band edge, spin–orbit coupling mixes them, which can brighten a weak or forbidden transition, though not one that parity forbids, and can shrink the spread between polarisations.", "The onsets share the error of HSE06's gap. In our tests on 150 semiconductors to which it gave 1 to 4 eV, HSE06 missed the measured gap by 0.3 eV on average, and was up to about 1 eV too narrow in ionic ones.", "Coordinates of k are in the reciprocal axes of the conventional cell.", "The remaining notes are on the crystal's structure and ground state.", "Without spin–orbit coupling, a narrow gap in r²SCAN+rVV10 of a compound of Sb, Te, Hg or Tl can be too wide as well as too narrow."], "caution": "Some of these results are doubtful; see the notes after them.", "values": {"refractive_index_at_long_wavelengths": 3.16, "electronic_permittivity": 9.97, "refractive_index_at_589_nm": 3.94, "refractive_index_at_589_nm_by_polarisation": {"at 4° from a": 3.67, "along b": 3.91, "nearly perpendicular to the ab plane": 4.21}, "birefringence_at_long_wavelengths": 0.257, "birefringence_at_589_nm": 0.538, "abbe_number": null, "onset_of_direct_absorption_at_1_per_μm_eV": 1.56, "onset_above_band_gap_eV": 0.26, "onset_of_direct_absorption_at_10_per_μm_eV": 2.31, "direct_absorption_at_589_nm_per_μm": 1.8, "efficiency_of_an_ideal_solar_cell_0.5_μm_thick_by_direct_absorption_percent": 22.0}, "structure": {"cell": {"a": 6.653, "b": 3.958, "c": 9.073, "beta": 103.33}, "sites": [["Ga", "1a", 0, 0, 0], ["Ga", "1a", 0.5023, 0, 0.7205], ["Te", "1b", 0.0999, 0.5, 0.3556], ["Te", "1b", 0.2773, 0.5, 0.0795], ["Se", "1a", 0.4026, 0, 0.4429], ["Se", "1a", 0.8583, 0, 0.7404], ["Se", "1a", 0.8192, 0, 0.2008], ["Se", "1b", 0.3194, 0.5, 0.7813]], "relaxed_in": "r²SCAN+rVV10", "starting_structure": "a calculated one from the Alexandria database"}, "ground_state": {"method": "r²SCAN+rVV10", "program": "dft", "energy_above_hull_meV_per_atom": 97, "magnetic_order": "none"}, "notes_on_the_results": {"notes": ["Every transition is moved up by 0.48 eV, which makes the least direct gap 1.30 eV, as in HSE06. That is also its band gap.", "The transition across r²SCAN+rVV10's least direct gap, at the zone-boundary point k = (0, 0, 0.5), is weak: its Kane energy 2|p|²/m is 0.02 eV, as a mean over polarisations. The first transition at that point whose mean Kane energy is 1 eV or more lies 1.10 eV higher.", "Some polarisation reaches 1 per μm at 1.51 eV, and at 2.05 eV all of them do, a spread of 0.54 eV. The first polarisation lies along b and the last at 5° from a, 90° apart.", "Up to 8 eV, the mean ε₂, smoothed by 0.1 eV, has peaks of 16 at 3.1 eV and 14 at 4.2 eV.", "Light of 589 nm lies above the direct gap, so the index there is the real part of a complex one, which we haven't tested and which can change fast with the wavelength. The mean index rises by 0.6857 from 656 to 486 nm, for an Abbe number of 4.3, which doesn't count, since the crystal absorbs at or near those wavelengths.", "Sunlight (AM1.5G) offers 35.8 mA/cm² above the band gap of 1.30 eV, of which a film 500 nm thick on a mirror, with no reflection at its front, absorbs 24.1. With only the radiative loss of a perfect absorber with that gap, a film's efficiency would be 22.0%.", "Spin–orbit coupling, which is left out, narrows the least direct gap by 0.05 eV, and may move the onsets by as much."]}, "run_times": {"this_property": ["HSE06 single point with band energies (8 atoms, 72 k-points, bands at 4 k-points): 34 s on 16 vCPUs (AMD EPYC).", "r²SCAN+rVV10 single point with independent-particle optics (8 atoms, 144 k-points, 72-point k-mesh for the optics, 103 bands, k·p interpolation between the k-points): 57 s on 4 vCPUs (AMD EPYC).", "r²SCAN+rVV10 single point with independent-particle optics (8 atoms, 144 k-points, 1 k-point for the optics, 14 empty bands): 48 s on 4 vCPUs (AMD EPYC).", "Together these used 16 vCPU-minutes."]}}